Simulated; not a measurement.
{"formula": "BaHo2CuO5", "space_group": "Pnma", "property": "relaxed structure and ground state", "method": {"name": "r²SCANh", "program": "our DFT code", "in_general": "The crystal is relaxed with density functional theory in our DFT code, a plane-wave PAW code, using r²SCANh, a hybrid of r²SCAN with a tenth of exact exchange, with spin. DFT starts from a learned potential's guess (PET-MAD or PET-OMat) where that lies near the starting structure, and from the starting structure too where the guess goes far. A few collinear magnetic orders are tried wherever a moment survives, and the relaxation keeps the starting symmetry unless such an order lowers it. All this is at 0 K, for perfectly ordered crystals, without zero-point energy, spin–orbit coupling, a Hubbard U or long-range dispersion forces. Here r²SCAN relaxes each crystal first and searches its magnetic orders. r²SCANh then relaxes it again on a coarser k-mesh, and its energy is corrected to the usual mesh by the change that r²SCAN shows between the two. That leaves an error of about 2 meV per atom in an insulator, and up to 20 in a metal. Where both functionals give a crystal no moments and a gap of over 0.15 eV, and r²SCAN shows that the coarser mesh displaces its structure, that is corrected in the same way.", "caveats": ["Holding 4f in the core can leave false steps in formation energy against La and Lu, which keep it in the valence. We haven't measured them in r²SCANh. A frozen 4f shell overstates the lanthanides' contraction. In our r²SCAN tests against measured cells, insulators' volumes were typically 2% too large with Pr or Nd and 1 to 2% too small with Dy to Tm, against 0.5% too large with Y, La or Lu.", "Our PAW files hold the 4f electrons of Ho in the core, as those of a trivalent ion, so its 4f moments and levels are left out unless a method treats that shell by name."]}, "notes": ["Ho is calculated as trivalent, with its 4f electrons held in the core, so their moment and levels are left out. Its PAW file is pslibrary's, regenerated by Quantum ESPRESSO 7.5's atomic code with an added f projector that was set by agreement with VASP.", "Holding 4f in the core can leave false steps in formation energy against La and Lu, which keep it in the valence. We haven't measured them in r²SCANh. A frozen 4f shell overstates the lanthanides' contraction. In our r²SCAN tests against measured cells, insulators' volumes were typically 2% too large with Pr or Nd and 1 to 2% too small with Dy to Tm, against 0.5% too large with Y, La or Lu."], "structure": {"cell": {"a": 12.073, "b": 5.623, "c": 7.094}, "sites": [["Ba", "4c", 0.0953, 0.25, 0.0693], ["Ho", "4c", 0.212, 0.25, 0.6157], ["Ho", "4c", 0.4259, 0.25, 0.8971], ["Cu", "4c", 0.3393, 0.25, 0.2845], ["O", "4c", 0.3994, 0.25, 0.5825], ["O", "8d", 0.0677, 0.5065, 0.664], ["O", "8d", 0.2277, 0.0042, 0.3565]], "relaxed_in": "r²SCANh", "starting_structure": "a measured one from the Crystallography Open Database", "before_relaxation": {"space_group": "Pnma", "cell": {"a": 12.182, "b": 5.663, "c": 7.134}, "sites": [["Ba", "4c", 0.0952, 0.25, 0.0696], ["Ho", "4c", 0.2116, 0.25, 0.6162], ["Ho", "4c", 0.426, 0.25, 0.8957], ["Cu", "4c", 0.3405, 0.25, 0.287], ["O", "4c", 0.3996, 0.25, 0.5806], ["O", "8d", 0.0672, 0.5073, 0.666], ["O", "8d", 0.2278, 0.004, 0.3562]]}}, "values": {"volume_Å3_per_atom": 13.38, "density_g_per_cm3": 8.42, "formation_energy_eV_per_atom": -3.059, "band_gap_eV": 3.0, "least_direct_gap_eV": 3.0, "magnetic_order_without_4f_moments": "antiferromagnetic", "net_spin_moment_without_4f_moments_μB_per_formula_unit": 0.0, "largest_atomic_spin_moment_without_4f_moments_μB": 0.68}, "measured": ["Measured at an unlisted temperature: a = 12.182 Å, b = 5.663 Å and c = 7.134 Å (Salinas-Sanchez et al., Journal of Solid State Chemistry, 1992; COD 1006052). The relaxed volume is 2.1% smaller. In the measured cell, the relaxed fractional coordinates put every atom within 0.03 Å of its measured place."], "notes_on_the_results": {"notes": ["Relaxed BaHo₂CuO₅: space group Pnma, 36 atoms in the primitive cell, 13.38 Å³ per atom, 8.42 g/cm³", "Neighbours: Ba has 11 O at 2.60 to 3.23 Å. Ho1 has 7 O at 2.27 to 2.34 Å. Ho2 has 7 O at 2.25 to 2.36 Å and 1 Cu at 2.94 Å. Cu has 5 O (2 at 1.97, 2 at 2.00 and 1 at 2.23 Å) and 2 Ho at 2.81 and 2.94 Å [CuO₅ square pyramid]. O1 has 1 Cu at 2.23 Å, 2 Ho at 2.25 and 2.27 Å and 3 Ba (1 at 2.60 and 2 at 2.81 Å). O2 and O3 have 1 Cu at 1.97 to 2.00 Å, 3 Ho at 2.28 to 2.36 Å and 2 Ba at 2.94 to 3.23 Å. The shortest Ba–Cu distance is 3.26 Å, Ho–Ho 3.26 Å, Ba–Ho 3.51 Å and Ba–Ba 3.76 Å.", "Formation energy: −3.059 eV per atom, from bcc Ba (space group Im-3m), hcp Ho (space group P6_3/mmc, with weak ferromagnetic 5d moments in r²SCANh), fcc Cu (space group Fm-3m) and O₂ molecules.", "Magnetism: antiferromagnetic, with no net moment. Spins are opposed in half of the Cu–Cu pairs at 5.01 Å and in all at 5.62 Å. The spins form alternating (011) layers, 4.4 Å apart. The moments within atomic spheres, whose radii are about 0.4 of each atom's shortest bond and so grow with it, are Cu ±0.68, O2 ±0.08, O3 ±0.08 μB. Ho's 4f moment is left out, since its 4f electrons are held in the core. r²SCAN searched the magnetic orders from 14 collinear starts, and its best with opposed spins was then relaxed in r²SCANh, as were parallel spins. In r²SCANh it lies 10.4 meV per Cu below them. The hybrid's coarser k-mesh shifts r²SCAN's own difference between the two by 9 meV per Cu, and may shift the hybrid's by much of that. So that difference isn't given as the energy between orders. In r²SCAN itself, the best order with opposed spins lies 10.5 meV per Cu below parallel spins.", "r²SCAN had relaxed the crystal to 13.46 Å³ per atom.", "Band gap (r²SCANh): 3.00 eV, direct. That is in the zone of the magnetic cell, which is twice as large as the crystal's primitive cell and folds its bands. On this structure r²SCAN's gap is 1.60 eV, and direct."]}, "run_times": {"this_calculation": ["The learned potential PET-OMat, first guess at the structure, which DFT may not use (36 atoms): 11 s on 4 vCPUs (AMD EPYC).", "Our DFT code, r²SCAN single point, 25 runs (spin-polarised): from 10 s (36 atoms, 24 k-points) to 1.7 min (72 atoms, 48 k-points) on 16 vCPUs, summing to 13 min.", "Our DFT code, r²SCAN single point, 2 runs (36 atoms): 13 s (6 k-points, spin-polarised) and 15 s (24 k-points, light settings) on 4 vCPUs.", "Our DFT code, r²SCAN relaxation (36 atoms, 40 k-points, spin-polarised, 5 steps): 33 s on 16 vCPUs (AMD EPYC).", "Our DFT code, r²SCANh single point, 2 runs (72 atoms, 3 k-points, spin-polarised): 4.2 to 7.1 min each on 32 vCPUs.", "Our DFT code, r²SCANh single point, 2 runs (36 atoms, 6 k-points, spin-polarised): 2.8 to 3.8 min each on 16 vCPUs.", "Our DFT code, PBEsol+U single point, 2 runs (72 atoms, 4 k-points, spin-polarised): 54 s to 1.9 min each on 16 vCPUs (Intel Xeon).", "Our DFT code, PBEsol+U single point, 2 runs (36 atoms, 6 k-points, spin-polarised): 24 to 31 s each on 4 vCPUs (Intel Xeon).", "Our DFT code, PBEsol+U search for the lowest filling of the orbitals, 2 runs (spin-polarised, light settings): 20 s (36 atoms, 6 k-points) and 56 s (72 atoms, 4 k-points) on 4 vCPUs (Intel Xeon).", "Our DFT code, r²SCANh relaxation (72 atoms, 3 k-points, spin-polarised, 5 steps): 15 min on 32 vCPUs (AMD EPYC).", "Our DFT code, r²SCANh relaxation (36 atoms, 6 k-points, spin-polarised, 6 steps): 40 min on 16 vCPUs (Intel Xeon).", "Our DFT code, r²SCAN single point with band energies, 3 runs (72 atoms, 48 k-points, spin-polarised): from 2.2 min (bands at 21 k-points) to 4.2 min (bands at 24 k-points) on 16 vCPUs, summing to 8.9 min.", "Our DFT code, r²SCANh single point with band energies (72 atoms, 4 k-points, bands at 3 k-points, spin-polarised): 19 min on 32 vCPUs (AMD EPYC).", "Together these used 43 vCPU-hours."]}}